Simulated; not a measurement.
{"formula": "NaNp2S3", "space_group": "Immm", "property": "band gap", "method": {"name": "HSE06, without phonons or spin–orbit coupling", "program": "dft", "known_error": "In our tests HSE06 left no gap in two magnets that are measured to have one of about 1 eV or more."}, "notes": ["The calculation keeps the crystal's symmetry, so it could miss a gap that needs orbitals or charges to order, or atoms to pair.", "The remaining notes are on the crystal's structure and ground state.", "A partly filled 5f shell has several states in r²SCAN, and a calculation can end in one that is up to 0.1 eV per atom above the lowest, with another gap and another ranking of the magnetic orders. In our tests, r²SCAN's volumes for metals with moments on uranium, plutonium or americium ran from 6% too small to 15% too large.", "The ground state's moments on neptunium are the spins alone, without the orbital moments that spin–orbit coupling brings. The real moments on neptunium, and their order, may be quite different, and in many such metals they vanish.", "DFT can miss strong correlation in the 5f bands of neptunium, so the real states at the Fermi level may be quite different.", "r²SCAN can give a metal moments that are too large, or that the real one lacks, and can choose the wrong order."], "caution": "Some of these results are doubtful; see the notes after them.", "values": {"band_gap_eV": 0.0}, "structure": {"cell": {"a": 4.038, "b": 5.675, "c": 12.221}, "sites": [["Na", "2a", 0, 0, 0], ["Np", "4i", 0, 0, 0.3351], ["S", "2d", 0.5, 0, 0.5], ["S", "4j", 0.5, 0, 0.1711]], "relaxed_in": "r²SCAN", "starting_structure": "a calculated one from the Alexandria database"}, "ground_state": {"method": "r²SCAN", "program": "dft", "energy_above_hull_meV_per_atom": 35, "band_gap_eV": 0.0, "band_gap_with_spin_orbit_eV": 0.0, "magnetic_order": "ferromagnetic", "kind_of_order_is_decided_in_this_method": false}, "notes_on_the_results": {"notes": ["Neither spin has a gap at the Fermi level in HSE06.", "HSE06's state is the lower of two that were found with the d or f orbitals filled differently, by 28 meV per atom.", "The remaining notes are on the crystal's structure and ground state.", "The magnetic order is undecided, since an order that lay near or below parallel spins in rougher runs has no final run on this structure.", "Spin–orbit coupling takes the ground state's density of states at the Fermi level from 0.42 to 0.71 per eV per atom. So large a change may come from a sharp peak, and is then unreliable."]}, "run_times": {"this_property": ["HSE06 single point with band energies, 2 runs (6 atoms, 135 k-points, bands at 10 k-points, spin-polarised): 4.8 to 14 min each on 16 vCPUs (Intel Xeon).", "PBEsol+U single point, 5 runs (6 atoms, 30 k-points, spin-polarised): 12 s to 2.7 min each on 4 vCPUs (Intel Xeon), summing to 5.2 min.", "PBEsol+U search for the lowest filling of the orbitals (6 atoms, 30 k-points, spin-polarised, light settings): 70 s on 4 vCPUs (Intel Xeon).", "HSE06 single point with band energies, with its SCF unconverged, 2 runs (6 atoms, 135 k-points, bands at 10 k-points, spin-polarised): 2.3 to 3.4 min each on 16 vCPUs (Intel Xeon).", "Together these used 6.9 vCPU-hours."]}}